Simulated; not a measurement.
{"formula": "Ba2CdPuO6", "space_group": "P2_1/c", "property": "relaxed structure and formation energy", "method": {"name": "r²SCAN+U (U = 1 eV on Pu)", "program": "dft", "known_error": "On 18 oxides and halides of Np and Pu in our tests, each left out of the fit of its elements' energies, it missed measured formation enthalpies by 0.04 eV per atom on average, but, partly against estimated enthalpies, it put some halides 0.05 to 0.27 too low."}, "notes": ["A learned potential took the relaxation's first steps, and DFT finished it. No distortion of lower symmetry was looked for, except any that an order of spins or orbitals brings, so the crystal may be unstable against one.", "The values with spin–orbit coupling rest on a further run, with no atom moved and the spins started along c. All the others leave it out.", "The hull is built from a list of measured and predicted phases of these elements, in the same method. Most of those were relaxed by a learned potential and then loosely by DFT, which in a few left the potential's cell as it was.", "The energies of the metals with a U, and of O₂, F₂ and Cl₂, each have a shift that is fitted to measured formation enthalpies.", "The density takes Pu's mass number as 244.", "A label such as O1 counts that element's sites, in the structure's order.", "The formation energy is relative to bcc Ba, hcp Cd, Pu's fitted energy and O₂'s fitted energy.", "The moments on plutonium are the spins alone, without the orbital moment, which opposes the spin and is usually as large or larger. The real moments on plutonium, and their order, may be quite different, or they may vanish.", "Plutonium has no stable isotope, so this crystal is radioactive.", "Its gap is called direct or indirect in the zone of the magnetic cell, which is twice as large as the crystal's primitive cell and folds its bands.", "The formation energy isn't corrected for spin–orbit coupling.", "In our tests on NpO₂ and PuO₂, the gap in r²SCAN+U was 0.9 to 1.4 eV too narrow (against the measured gaps in McCleskey et al., J. Appl. Phys. 113, 013515, 2013).", "With spin–orbit coupling a gap in r²SCAN+U is usually too narrow, so it needn't be nearer the real one than the gap without.", "r²SCAN+U can choose the wrong magnetic order, or give one to a crystal that really has none."], "caution": "Some of these results are doubtful; see the notes after them.", "values": {"formation_energy_eV_per_atom": -2.713, "energy_above_hull_meV_per_atom": 0, "band_gap_eV": 1.33, "gap_is_direct": true, "least_direct_gap_eV": 1.33, "density_g_per_cm3": 7.63, "volume_Å3_per_atom": 15.82, "magnetic_order": "antiferromagnetic", "kind_of_order_is_decided_in_this_method": true, "net_moment_μB_per_formula_unit": 0.0, "band_gap_with_spin_orbit_eV": 1.2, "dimensions_of_bonding": 3, "is_polar": false, "nearest_neighbours_Å": {"Pu–O": 2.06, "Cd–O": 2.28, "Ba–O": 2.7}, "neighbours": {"Ba": "12 O at 2.70 to 3.43 Å [distorted BaO₁₂ cuboctahedron]", "Cd": "6 O at 2.28 Å [CdO₆ octahedron]", "Pu": "6 O (4 at 2.06 and 2 at 2.07 Å) [PuO₆ octahedron]", "O1": "1 Pu at 2.06 Å, 1 Cd at 2.28 Å and 3 Ba (1 at 2.70, 1 at 2.94 and 1 at 3.16 Å)", "O2": "1 Pu at 2.06 Å, 1 Cd at 2.28 Å and 4 Ba at 2.77 to 3.36 Å", "O3": "1 Pu at 2.07 Å, 1 Cd at 2.28 Å and 4 Ba at 2.77 to 3.39 Å"}, "shortest_distances_of_other_pairs_Å": {"Ba–Cd": 3.64, "Ba–Pu": 3.65}, "lowest_mixture_of_other_formulas": [{"formula": "Ba2PuO5", "space_group": "C2/c", "share_of_atoms": 0.8, "formation_energy_eV_per_atom": -3.037, "structure_is_from": "Alexandria"}, {"formula": "CdO", "space_group": "Fm-3m", "share_of_atoms": 0.2, "formation_energy_eV_per_atom": -1.331, "structure_is_from": "the Materials Project"}], "energy_above_that_mixture_meV_per_atom": -17}, "structure": {"cell": {"a": 6.119, "b": 6.041, "c": 10.485, "beta": 125.26}, "sites": [["Ba", "4e", 0.2522, 0.0116, 0.7497], ["Cd", "2a", 0, 0, 0], ["Pu", "2d", 0.5, 0, 0.5], ["O", "4e", 0.2015, 0.0065, 0.2633], ["O", "4e", 0.2781, 0.7216, 0.0311], ["O", "4e", 0.3118, 0.2452, 0.0329]], "relaxed_in": "r²SCAN+U (U = 1 eV on Pu)", "before_relaxation": {"source": "a calculated one from the Alexandria database", "space_group": "P2_1/c", "cell": {"a": 6.178, "b": 6.123, "c": 10.626, "beta": 125.37}, "sites": [["Ba", "4e", 0.2541, 0.015, 0.7495], ["Cd", "2a", 0, 0, 0], ["Pu", "2d", 0.5, 0, 0.5], ["O", "4e", 0.2008, 0.0087, 0.2653], ["O", "4e", 0.2809, 0.7185, 0.0338], ["O", "4e", 0.3198, 0.2441, 0.0356]]}}, "notes_on_the_results": {"notes": ["Through its 12 O, Ba shares faces with 6 Ba, 4 Cd and 4 Pu, and corners with 12 Ba. Through its 6 O, Cd shares faces with 8 Ba, and corners with 6 Pu. Through its 6 O, Pu shares faces with 8 Ba, and corners with 6 Cd.", "Another structure of this formula, one built by analogy with a form of Ba₂CdUO₆, in space group Fm-3m, lies 14 meV per atom above the crystal.", "The relaxed crystal is itself among the listed phases, one from Alexandria.", "Occupations of the f shells' natural orbitals, out of 1 for each spin, with U = 1 eV on Pu: Pu, majority 0.99, 0.98, 0.49, 0.48, 0.34, 0.19 × 2 and minority 0.27, 0.26 × 2, 0.15, 0.14, 0.10, 0.00. These 5f orbitals are found without spin–orbit coupling, which would mix them, so the real states are combinations of them.", "The electrons with a U may settle in several states, and this is the lowest that a search found in this cell.", "Its band edges weren't searched for again with spin–orbit coupling, so its gap with that may be too wide."]}, "run_times": {"relaxation_and_ground_state": ["The learned potential PET-OMat, first guess at the structure, which DFT may not use (20 atoms): 10 s on 4 vCPUs (AMD EPYC).", "r²SCAN+U single point, 6 runs (20 atoms): from 10 s (24 k-points, light settings) to 53 s (36 k-points, spin-polarised) on 4 vCPUs, summing to 3.5 min.", "r²SCAN+U single point, 10 runs (spin-polarised): from 19 s (20 atoms, 24 k-points, light settings) to 1.7 min (20 atoms, 36 k-points) on 16 vCPUs, summing to 7.1 min.", "r²SCAN+U search for the lowest filling of the orbitals, 2 runs (spin-polarised, light settings): 18 s (20 atoms, 8 k-points) and 99 s (40 atoms, 4 k-points) on 4 vCPUs.", "r²SCAN+U relaxation, 4 runs (spin-polarised): from 89 s (20 atoms, 36 k-points, 4 steps) to 11 min (40 atoms, 54 k-points, 4 steps) on 16 vCPUs (Intel Xeon), summing to 17 min.", "r²SCAN+U single point with band energies, 4 runs (40 atoms, spin-polarised): from 78 s (12 k-points, bands at 13 k-points) to 15 min (54 k-points, bands at 95 k-points) on 16 vCPUs (Intel Xeon), summing to 27 min.", "r²SCAN+U+SOC single point with band energies (40 atoms, 12 k-points, bands at 13 k-points): 14 min on 16 vCPUs (Intel Xeon).", "Together these used 18 vCPU-hours."]}}